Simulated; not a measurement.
{"formula": "La2Pt6GaB", "space_group": "I4mm", "property": "plasma frequency and Fermi velocity", "method": {"name": "r²SCAN", "program": "The DFT code and BoltzTraP2 26.3.1", "known_error": "In our tests on 28 metals, its plasma frequencies missed the measured ones by 13% in the median and were mostly too high, most of all in the magnets Fe and FeSn, at 1.7 and 2.6 times the measured."}, "notes": ["BoltzTraP2 interpolated the bands from 114 irreducible k-points. The sums over the Fermi surface are at 300 K, without spin–orbit coupling. The plasma frequency is Drude's, unscreened. All electrons are taken to have one mean free path λ, which isn't calculated. Correlations that make electrons heavier are left out."], "structure": {"cell": {"a": 5.861, "c": 10.635}, "sites": [["La", "4b", 0, 0.5, 0], ["Pt", "2a", 0, 0, 0.054], ["Pt", "2a", 0, 0, 0.5704], ["Pt", "8c", 0.2366, 0.2366, 0.7498], ["Ga", "2a", 0, 0, 0.3496], ["B", "2a", 0, 0, 0.8529]], "relaxed_in": "r²SCAN", "starting_structure": "a calculated one from the Alexandria database"}, "values": {"plasma_frequency_eV": 3.59, "rms_fermi_velocity_1e5_m_per_s": 7.86, "resistivity_times_mean_free_path_1e-16_ohm_m2": 31.1, "lowest_plasma_frequency_eV": 3.56, "highest_plasma_frequency_eV": 3.66, "resistivity_times_mean_free_path_along_best_axis_1e-16_ohm_m2": 29.0, "resistivity_times_mean_free_path_along_worst_axis_1e-16_ohm_m2": 32.2}, "ground_state": {"method": "r²SCAN", "program": "dft", "energy_above_hull_meV_per_atom": 37, "magnetic_order": "none"}, "notes_on_the_results": {"notes": ["The plasma frequency is 3.56 eV in the ab plane and 3.66 along c, with a root mean square of 3.59. On their own k-mesh, these sums have 0.15 states per eV and atom at the Fermi level.", "The resistivity times λ is 32.2 × 10⁻¹⁶ Ω m² in the ab plane and 29.0 along c, with a harmonic mean of 31.1."]}, "run_times": {"this_property": ["r²SCAN single point with band energies (10 atoms, 245 k-points, bands at 50 k-points): 23 s on 4 vCPUs (AMD EPYC).", "r²SCAN single point with band energies, 2 runs (10 atoms, 245 k-points): 10 s (bands at 114 k-points) and 24 s (bands at 320 k-points) on 16 vCPUs (AMD EPYC).", "BoltzTraP2, band interpolation and Boltzmann transport, 2 runs (10 atoms, 5 bands): 7 s (50 irreducible k-points) and 7 s (114 irreducible k-points) on 4 vCPUs (AMD EPYC).", "Together these used 12 vCPU-minutes."]}}